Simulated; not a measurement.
{"formula": "ZrB12", "space_group": "Fm-3m", "property": "surface energy and work function", "of": {"face": "(1 0 0)", "terminations": ["4 B, with 4 B at 1.19 Å beneath it as cut", "ZrB4, with 4 B at 1.25 Å beneath it as cut"]}, "method": {"name": "r²SCAN on a slab", "program": "dft", "known_error": "In our r²SCAN tests, work functions were 0.2 eV too low on average and up to 0.7 (37 faces of 16 crystals), and five elements' mean surface energies within 21% of measurement; compounds' are untested."}, "notes": ["The surface stress is rough: in our test on one face of a metal, it went from 0.8 to 1.9 N/m with the mesh and the thickness.", "The cut breaks 29.3 B–B (1.77 Å) and 29.3 Zr–B (2.75 Å) bonds per nm², for the two new faces together.", "The slab's two sides differ, so its energy and stress are their means, and any pair of numbers is in the order of the terminations.", "The slab is bare and stoichiometric. A learned potential (PET-OMat) chose its cut and starting positions, from which r²SCAN relaxed it, with its middle held. A reconstruction may have been missed, and no other thickness was tried."], "structure": {"cell": {"a": 7.393}, "sites": [["Zr", "4a", 0, 0, 0], ["B", "48i", 0.5, 0.1696, 0.1696]], "relaxed_in": "r²SCAN", "starting_structure": "a measured one from the Crystallography Open Database", "slab": {"atoms": 78, "thickness_A": 11.1, "surface_cell": {"a": 7.39, "b": 7.39, "gamma": 90.0}}}, "values": {"mean_surface_energy_J_per_m2": 2.63, "work_function_eV": [4.87, 3.91], "mean_tensile_surface_stress_averaged_over_directions_N_per_m": 2.1, "outer_atoms_move_out_from_slab_middle_A": [{"B": -0.18}, {"Zr": -0.31, "B": {"least": -0.18, "greatest": 0.06}}]}, "ground_state": {"method": "r²SCAN", "program": "dft", "energy_above_hull_meV_per_atom": 17, "magnetic_order": "none"}, "notes_on_the_results": {"notes": ["Relaxing forms new B–B bonds of 1.67 Å in place of severed ones, and doubles the face's cell."]}, "run_times": {"this_property": ["The learned potential PET-OMat, screening and relaxations of candidate slabs, 3 runs (at most 112 atoms): from 1.9 min (1 face) to 3.5 min (7 faces) on 16 vCPUs, summing to 7.4 min.", "r²SCAN relaxation in a fixed cell, 4 runs (cell with vacuum): from 31 s (39 atoms, 49 k-points, 5 steps) to 17 min (104 atoms, 21 k-points, 13 steps) on 16 vCPUs (AMD EPYC), summing to 21 min.", "r²SCAN single point, 6 runs: from 21 s (39 atoms, 121 k-points, cell with vacuum) to 61 s (104 atoms, 44 k-points, cell with vacuum) on 16 vCPUs (AMD EPYC), summing to 3.8 min.", "r²SCAN single point, 2 runs (13 atoms): 25 s (1,936 k-points) and 1.9 min (2,200 k-points) on 4 vCPUs (AMD EPYC).", "Together these used 8.7 vCPU-hours.", "These runs were for 4 cuts of its faces together."]}}